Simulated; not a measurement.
{"formula": "Li2O2", "space_group": "Pnma", "property": "lattice thermal conductivity", "of": {"temperature_K": 600}, "method": {"name": "the phonons' Boltzmann equation with three-phonon, four-phonon and isotope scattering, and wave-like tunnelling between branches, on forces from r²SCAN", "program": "The DFT code, phono3py 4.13 and FourPhonon 1.3, with our own scripts for the force constants", "known_error": "In our tests near 300 K, some in PBEsol, crystals that were too anharmonic for this method or had imaginary modes came out at 0.3 to 4 times the measured value."}, "notes": ["Wavevectors q are in the reciprocal axes of the conventional cell.", "The remaining notes are on the crystal's structure and ground state.", "The gap in r²SCAN is typically 20 to 30% too narrow, by our tests."], "caution": "Some of these results are doubtful; see the notes after them.", "values": {"conductivity_W_per_m_K": null}, "structure": {"cell": {"a": 5.306, "b": 3.955, "c": 6.134}, "sites": [["Li", "4c", 0.0693, 0.25, 0.1373], ["Li", "4c", 0.0981, 0.25, 0.6104], ["O", "8d", 0.2489, 0.5588, 0.3765]], "relaxed_in": "r²SCAN", "starting_structure": "a calculated one from the Alexandria database"}, "ground_state": {"method": "r²SCAN", "program": "dft", "energy_above_hull_meV_per_atom": 15, "magnetic_order": "none"}, "notes_on_the_results": {"notes": ["The conductivity isn't settled, since in displacements as large as thermal motion's at 600 K the cubic forces are 38.4% of the harmonic ones, and we trust force constants of the lattice at rest only up to 30%. The fitted force constants give no imaginary phonon.", "Its phonons' widths are on average 13.7% of their frequencies, where we trust this perturbation theory only up to 8%. The solution itself came to 3.63 W/(m K), as a mean over directions. That and the figures below may be far off, and count as no values. In our tests, crystals that were too anharmonic mostly came out at 0.4 to 0.9 times their measured conductivities, but CuI at 4 times. The force constants were fitted to the forces in 86 randomly displaced supercells, with Born charges found by perturbation theory with r²SCAN.", "By direction, the solution came to 3.20 W/(m K) along a, 4.59 along b and 3.10 along c.", "The heat capacity is 4.72 MJ/(m³ K). In displacements as large as classical thermal motion's, the cubic forces are 38% of the harmonic ones. The strongest bonds set that figure, which says little of a loosely held atom. Over all the modes, most of which carry little heat, the phonons' widths are on average 13.7% of their frequencies. Four-phonon collisions make 22% of the scattering of those that carry the heat.", "Half of the heat is carried by phonons below 142 cm⁻¹, and nine tenths below 279, in a spectrum that reaches 877 and whose widest gap runs from 686 to 867. Half is carried by free paths of over 2.8 nm, in modes that hold 1.6% of the heat capacity. Half is carried by phonons that are faster than 6.0 km/s, and half by those that live longer than 0.47 ps. These medians follow whichever modes still carry the heat, so more scattering can raise them.", "By frequency, in steps of 50 cm⁻¹ from zero, the shares of the heat are 5, 22, 29, 19, 11, 6 and 3%, with 5% above 350. By branch, counted from the lowest at each wavevector, the first 6 carry 15, 26, 18, 6, 6 and 9%, and the other 42 together 21%.", "These are the 8 modes with the largest shares of the heat on this mesh of 441 wavevectors, each with its number of equivalent wavevectors, its frequency, speed and lifetime, and their joint share: branch 2 at q = (1/7, 1/9, 1/7), ×8, 97 cm⁻¹, 6.7 km/s, 1.9 ps, 3.0%; branch 3 at q = (0, 1/9, 0), ×2, 95 cm⁻¹, 9.9 km/s, 1.9 ps, 2.2%; branch 3 at q = (1/7, 0, 0), ×2, 78 cm⁻¹, 8.5 km/s, 2.5 ps, 2.1%; branch 2 at q = (0, 1/9, 1/7), ×4, 72 cm⁻¹, 7.5 km/s, 2.0 ps, 2.1%; branch 2 at q = (1/7, 1/9, 0), ×4, 81 cm⁻¹, 7.5 km/s, 1.9 ps, 2.1%; branch 3 at q = (0, 1/9, 1/7), ×4, 99 cm⁻¹, 9.3 km/s, 1.1 ps, 1.8%; branch 3 at q = (1/7, 1/9, 0), ×4, 100 cm⁻¹, 9.0 km/s, 1.0 ps, 1.6%; branch 2 at q = (0, 0, 1/7), ×2, 41 cm⁻¹, 5.3 km/s, 5.3 ps, 1.4%. The modes nearest Γ also stand for the longer waves that the mesh misses, so their shares, and those of the lowest frequencies, depend on the mesh. The four-phonon rates are sampled at random, so the lifetime and share of a mode that is scattered mostly that way can be far off.", "It would be 24% higher without four-phonon scattering, the same with one isotope of each element, and the same by relaxation times. Tunnelling between modes gives 34% of it, or 1.2 W/(m K), which is left out of the shares of the heat above. Our own correction for the longest sound waves, which phono3py's mesh samples poorly, gives 7% of the conductivity. In grains of 100 nm, whose walls scatter every phonon, it is 3.49 W/(m K), or 96% as much. That includes 1.2 W/(m K) of tunnelling, which was calculated again with the walls' scattering added to the modes' widths. Of the heat in those grains, tunnelling aside, half is carried below 146 cm⁻¹ and nine tenths below 282, and the lowest three branches carry 57%. With tunnelling, the conductivity within such a grain is 3.05 W/(m K) along a, 4.45 along b and 2.98 along c. Tunnelling isn't calculated again for the mean values without four-phonon scattering and with one isotope of each element, but is held at 1.2 W/(m K).", "By the fitted force constants, the lowest optical mode at Γ is 93 cm⁻¹, moving the atoms mostly along b, with 96% of its kinetic energy on O; and the lowest mode of the waves that double the cell, at q = (0, 0, 1/2), is 78 cm⁻¹, moving the atoms mostly along b, with 81% of its kinetic energy on O and 19% on Li. A mode can be low because its atoms are heavy, so these shares needn't show which atom is held most loosely.", "At 600 K its phonons are strongly damped. Heat then also shifts their frequencies, which is left out, and can change the value by a third or more.", "A separate calculation of its harmonic spectrum, by frozen waves, found no imaginary mode at its own wavevectors.", "The remaining notes are on the crystal's structure and ground state.", "The crystal lies 15 meV per atom above another structure of this formula, one from the Materials Project in space group P6_3/mmc."]}, "run_times": {"this_property": ["Drawing of randomly displaced supercells: 2 s on 4 vCPUs (Intel Xeon).", "r²SCAN single point, 48 runs: from 5 s to 9 s (both of those: 80 atoms, 2×2×2 k-mesh) on 16 vCPUs, summing to 5.5 min.", "r²SCAN single point, 42 runs: from 7 s (48 atoms, 2×2×2 k-mesh) to 14 s (64 atoms, 2×2×2 k-mesh) on 4 vCPUs (AMD EPYC), summing to 6.9 min.", "r²SCAN DFPT permittivity and Born charges with their ground state (16 atoms, 72 k-points, further k-points of its own for the field's response): 12 s on 16 vCPUs (AMD EPYC).", "phono3py and FourPhonon, phonon Boltzmann transport with three-phonon scattering and randomly sampled four-phonon processes, after a fit of force constants to given forces (16 atoms, 441 three-phonon q-points): 2.9 min on 16 vCPUs (Intel Xeon).", "Together these used 2.8 vCPU-hours."]}}